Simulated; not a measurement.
{"formula": "AgGe2BO6", "space_group": "C2/c", "property": "band gap", "method": {"name": "HSE06, without phonons or spin–orbit coupling, but for the values that name the coupling", "program": "dft", "known_error": "In our tests on 80 compounds of Cu or Ag, HSE06 missed the measured gap by 0.35 eV on average, and was usually too narrow."}, "notes": ["Coordinates of k are in the reciprocal axes of the conventional cell."], "structure": {"cell": {"a": 10.079, "b": 10.261, "c": 5.72, "beta": 121.53}, "sites": [["Ag", "4e", 0, 0.1352, 0.25], ["Ge", "8f", 0.1961, 0.4148, 0.0694], ["B", "4e", 0, 0.8028, 0.25], ["O", "8f", 0.0916, 0.2707, 0.0045], ["O", "8f", 0.1039, 0.111, 0.7063], ["O", "8f", 0.1477, 0.4788, 0.7518]], "relaxed_in": "r²SCAN", "starting_structure": "a calculated one from the Alexandria database"}, "values": {"band_gap_eV": 3.57, "gap_type": "indirect", "valence_top_at": "zone-boundary point k = (1, 0, −0.5)", "conduction_bottom_at": "Γ", "least_direct_gap_eV": 3.6, "least_direct_gap_at": "Γ", "band_gap_with_spin_orbit_eV": 3.53}, "ground_state": {"method": "r²SCAN", "program": "dft", "energy_above_hull_meV_per_atom": 60, "band_gap_eV": 2.24, "magnetic_order": "none"}, "notes_on_the_results": {"notes": ["The gap with spin–orbit coupling is HSE06's, less the 0.04 eV that the coupling takes from the gap in r²SCAN on this structure."]}, "run_times": {"this_property": ["HSE06 single point with band energies (20 atoms, 36 k-points, bands at 5 k-points): 22 s on 16 vCPUs (AMD EPYC).", "r²SCAN+SOC single point with band energies (20 atoms, 36 k-points, with a search for the band edges over many further k-points): 18 s on 16 vCPUs (AMD EPYC).", "Together these used 11 vCPU-minutes.", "Of these, the runs added for a study of the band edges with spin–orbit coupling (methods run: r²SCAN+SOC) used 4.8 vCPU-minutes.", "A calculation may also rest on runs that weren't added for it."]}}